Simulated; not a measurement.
{"formula": "Sr5V3O12Cl", "space_group": "P6_3/m", "property": "electric field gradients and quadrupole couplings", "method": {"name": "r²SCAN", "program": "dft", "known_error": "In our tests on 74 crystals, 83 quadrupole couplings of various elements lay typically 10% from the measured ones, and within 25% four times in five, though small ones can be far off."}, "notes": ["The gradients are for atoms at rest. Vzz is the tensor's principal value of largest size. A coupling is the size of eQVzz/h, for the isotope's tabulated quadrupole moment Q (Stone, IAEA, INDC(NDS)-0833, 2021). A site's number counts its element's sites in the structure's order.", "The remaining notes are on the crystal's structure and ground state.", "In our tests on thirteen oxides of pentavalent V, the gap in r²SCAN was from 13% narrower than the measured one to 30% wider, and more often wider."], "values": {"sites": {"Sr1": {"Vzz_1e21_V_per_m2": -4.85, "asymmetry": 0.0, "isotope": "87Sr", "quadrupole_coupling_size_MHz": 35.8, "highest_NQR_line_MHz": 5.96}, "Sr2": {"Vzz_1e21_V_per_m2": -7.39, "asymmetry": 0.34, "isotope": "87Sr", "quadrupole_coupling_size_MHz": 54.5, "highest_NQR_line_MHz": 9.0}, "V": {"Vzz_1e21_V_per_m2": -2.82, "asymmetry": 0.01, "isotope": "51V", "quadrupole_coupling_size_MHz": 3.55, "highest_NQR_line_MHz": 0.76}, "O1": {"Vzz_1e21_V_per_m2": 1.67, "asymmetry": 0.09, "isotope": "17O", "quadrupole_coupling_size_MHz": 1.04, "highest_NQR_line_MHz": 0.31}, "O2": {"Vzz_1e21_V_per_m2": -1.49, "asymmetry": 0.47, "isotope": "17O", "quadrupole_coupling_size_MHz": 0.92, "highest_NQR_line_MHz": 0.266}, "O3": {"Vzz_1e21_V_per_m2": -1.51, "asymmetry": 0.54, "isotope": "17O", "quadrupole_coupling_size_MHz": 0.934, "highest_NQR_line_MHz": 0.267}, "Cl": {"Vzz_1e21_V_per_m2": 2.48, "asymmetry": 0.0, "Vzz_axis": "along c", "isotope": "35Cl", "quadrupole_coupling_size_MHz": 4.9, "highest_NQR_line_MHz": 2.45}}}, "structure": {"cell": {"a": 10.236, "c": 7.278}, "sites": [["Sr", "4f", "1/3", "2/3", -0.0024], ["Sr", "6h", 0.2516, -0.0007, 0.25], ["V", "6h", 0.0337, 0.6267, 0.25], ["O", "6h", 0.1298, 0.5287, 0.25], ["O", "6h", 0.4884, 0.3301, 0.25], ["O", "12i", 0.0956, 0.7424, 0.0637], ["Cl", "2b", 0, 0, 0]], "relaxed_in": "r²SCAN", "starting_structure": "a measured one from the Crystallography Open Database"}, "ground_state": {"method": "r²SCAN", "program": "dft", "energy_above_hull_meV_per_atom": 0, "magnetic_order": "none"}, "notes_on_the_results": {"notes": ["By Löwdin's projections, Cl's p orbital along the axis of Vzz holds 1.81 electrons, and the two across it 1.83 each on average. These counts move charge from anions to cations, so they compare only between sites with like neighbours, and to about 0.03 electron. In our tests an imbalance of under 0.2 electron followed the gradient poorly."]}, "run_times": {"this_property": ["r²SCAN single point with electric field gradients (42 atoms, 80 k-points): 15 s on 16 vCPUs (AMD EPYC).", "r²SCAN single point (42 atoms, 80 k-points): 25 s on 16 vCPUs (AMD EPYC).", "Together these used 11 vCPU-minutes."]}}